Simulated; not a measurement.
{"property": "core-level binding energies and their shifts (XPS)", "surface": "Ru(0001), with a quarter layer of O in hcp hollows (2×2)", "species": "Cr(CO)6 (hexacarbonylchromium), after a reaction on the surface. It is split into C5CrO5 (bonded to the surface's Ru) and CO (bonded to the surface's Ru). Within the adsorbate 1 Cr–C bond opened.", "structure_from": "r²SCAN+rVV10 in our DFT code relaxed it, after a search with a learned potential. That search was for the whole adsorbate and met this product on the way, so other products may lie lower, and the barrier to it wasn't calculated. In that functional it lies at -3.45 eV from the clean slab and the free adsorbate.", "series": ["Core levels of the products of the adsorption of Cr(CO)6 on the metals, nitrides and oxides that meet in selective deposition, changing the surface", "Core levels of the products of the adsorption of Cr(CO)6 on Ru(0001), changing how the surface is ended"], "slab": "The slab was cut from the bulk crystal, with 4 atomic layers. The lowest 2 are held at the bulk's places. Here its cell has 64 Ru, 10 O, Cr and 6 C in all, on 1.01 nm², which makes 0.99 of the added species per nm².", "definition": "A binding energy is the energy that takes one electron out of that atom's core shell, with the other electrons relaxed and the nuclei held, as in the main line of an X-ray photoelectron spectrum (XPS). It counts from the Fermi level. For a shift from a gas, the clean face's work function is added. A shift is this line less the other, so that a positive one is a higher binding energy. Its initial-state part is the change in the depth of the shell's Kohn–Sham level without a hole, and its final-state part is the rest, which is negative where the hole is better screened. Satellites, multiplets and vibrations are left out.", "method": "Plane-wave PAW DFT in VASP 6.6.1, in r²SCAN, RPBE and PBEsol, all on that one structure, with a cutoff of 450 eV, real-space projectors, Gaussian smearing of 0.15 eV, a shifted 3×3 mesh, and the Coulomb kernel cut off across the vacuum. The PAW files are Ru, O, Cr_sv and C. Each energy is the difference of two self-consistent total energies, with and without the hole (ΔSCF). The hole is spherical and has no spin, and the rest of the core is frozen. The runs have no spin. The electron goes to the Fermi level. Our own classical correction, for a charge and its mirror image with the calculated dipole, takes out the repulsion of the hole's periodic images. Charges are Bader's, from critic2, and count the hole's own. They're only a rough guide to a shift, since a hole makes its atom's basin swell, and the border between two atoms of one element moves easily. So a species' gain of Bader electrons overstates what the hole draws from the slab, most of all where its atom is bonded to the surface. A bond here is a distance within about 0.4 Å of the sum of two covalent radii.", "scale": "The calculation gives only differences, so each functional is made to match one measured line of each element, which no shift depends on: Cr 2p3/2 at 574.26 eV from the Fermi level in chromium (as given by NIST Technical Note 1289); O 1s at 539.9 eV in H2O gas (as given by Ozaki et al., 2016); C 1s at 290.84 eV in CH4 gas (as given by Wang and Chong, 2025); Ru 3d5/2 at 280 eV from the Fermi level in ruthenium (as given by the X-Ray Data Booklet).", "known_errors": "Our lab check was on faces of metals, clean and with atoms or small molecules. r²SCAN missed 19 measured shifts of the substrate's own top atoms by 0.07 eV on average, or 20% of their mean size (RPBE by 0.06 eV and PBEsol by 0.06 eV), and by 0.1 at most, and had the right sign in 15 of the 15 of 0.2 eV or more. It missed 34 binding energies by 0.20 eV on average, or 0.05% (RPBE by 0.26 eV and PBEsol by 0.27 eV), and by 0.7 at most. In a change of those from one species or surface to another it missed by 0.29 eV, or 23% of the changes' mean size. That met our own marks. It had no case like this one, with such a species on this sort of substrate, so these values' errors may be larger. A transition metal's own line in a compound is less sure: r²SCAN missed 6 measured shifts of Ti, Cr, Fe and Co between gases by 0.45 eV on average, or 18% (HSE06 by 0.30 eV). The scale of Cr is set in a metallic crystal, and carries over to other materials less well. On such scales r²SCAN's binding energies of gases were off from measurements by -0.1 to +0.1 eV for Sn, -1.2 to -0.3 eV for Ti, -1.1 to -0.3 eV for Cr, +0.3 to +0.4 eV for Fe and +0.2 to +0.9 eV for Co (at most 0.3%), and no other element was tested. A distance between such a line and another element's has that error too, and shifts between like compounds should be surer. On the molecules by which we chose the PAW files, r²SCAN's shifts differed on average from those of all-electron PySCF, whose whole core relaxes, by 0.07 eV for Cr (1%; 2 molecules; 0.01 eV in the final-state part alone), 0.03 eV for O (2%; 8 molecules; 0.05 eV in the final-state part alone), 0.05 eV for C (1%; 10 molecules; 0.03 eV in the final-state part alone) and 0.34 eV for Ru (5%; 3 molecules; 0.07 eV in the final-state part alone). In tests on Al, Cu or Ru, a line moved by 0.02 eV on average and 0.07 at most with the holes twice as far apart, at the same coverage (6 holes, in PBEsol); by 0.01 eV on average and 0.02 at most with a finer k-mesh (6 holes, in PBEsol); by 0.04 eV on average and 0.14 at most with a cutoff of 600 eV and exact projectors (6 holes, in r²SCAN). At the top of a tall species the holes' distance moved one by 0.11 eV. No thicker slab of a metal was tested. No shift of a surface species from a free molecule was checked against measurements, and such a one also has the error of the face's vacuum level. The lines are for this coverage, and include the field of the species in the other cells. In three PBEsol tests outside metals, a quarter of the coverage moved a line by 0.14 to 0.37 eV, or 14 to 27% of the species' change to the vacuum level. A line also depends on its structure: bonds 0.02 Å shorter moved one molecule's Hf 4f by 0.22 eV.", "substrate": {"about": "Its own lines are of a hole in a supercell of 96 atoms of the bulk crystal, at the slab's calculated lattice. The scales' crystals have lattices of their own, so even a pure metal's line can differ a little from the one that sets its scale.", "binding_energy_eV": {"Ru 3d5/2": {"r²SCAN": 279.99, "RPBE": 280.0, "PBEsol": 279.99}}, "clean_face's_work_function_eV": {"r²SCAN": 5.21, "RPBE": 5.02, "PBEsol": 5.3}, "work_function_with_the_species_in_r²SCAN_eV": 5.66}, "lines": [{"line": "Cr 2p3/2", "atom": "Cr1", "which_is": "Cr in C5CrO5, bonded to 5 C, and to 3 Ru of the surface", "atoms_like_it_with_itself": 1, "bond_lengths_ang": {"C": [1.85, 1.9, 1.9, 1.91, 1.91], "surface Ru": [2.69, 2.7, 2.7]}, "height_over_the_clean_face's_outermost_heavy_atom_ang": 1.2, "binding_energy_eV": {"r²SCAN": 574.04, "RPBE": 574.11, "PBEsol": 574.07}, "shifts": [{"from": "free Cr(CO)6's Cr bonded to 6 C", "eV": {"r²SCAN": -2.42, "RPBE": -2.46, "PBEsol": -2.32}, "initial-state_part_in_r²SCAN_eV": 0.22, "final-state_part_in_r²SCAN_eV": -2.64}], "in_r²SCAN": {"bader_charge_without_and_with_the_hole_e": [1.14, 0.87], "species'_gain_of_bader_electrons_with_the_hole": 0.98, "correction_for_the_hole's_images_already_included_eV": -0.01}}, {"line": "O 1s", "atom": "O2", "which_is": "O in C5CrO5, bonded to C, and to Ru of the surface", "atoms_like_it_with_itself": 2, "bond_lengths_ang": {"C": [1.23], "surface Ru": [2.12]}, "height_over_the_clean_face's_outermost_heavy_atom_ang": 0.9, "binding_energy_eV": {"r²SCAN": 531.26, "RPBE": 531.27, "PBEsol": 531.4}, "shifts": [{"from": "free Cr(CO)6's O bonded to C", "eV": {"r²SCAN": -3.44, "RPBE": -3.39, "PBEsol": -3.19}, "initial-state_part_in_r²SCAN_eV": -0.43, "final-state_part_in_r²SCAN_eV": -3.01}], "in_r²SCAN": {"bader_charge_without_and_with_the_hole_e": [-1.12, -0.74], "species'_gain_of_bader_electrons_with_the_hole": 0.86, "correction_for_the_hole's_images_already_included_eV": 0.0}}, {"line": "C 1s", "atom": "C3", "which_is": "C in C5CrO5, bonded to O and Cr, and to 3 Ru of the surface", "atoms_like_it_with_itself": 2, "bond_lengths_ang": {"O": [1.23], "Cr": [1.91], "surface Ru": [2.25, 2.28, 2.32]}, "height_over_the_clean_face's_outermost_heavy_atom_ang": 0.6, "binding_energy_eV": {"r²SCAN": 285.3, "RPBE": 285.29, "PBEsol": 285.5}, "shifts": [{"from": "free Cr(CO)6's C bonded to O and Cr", "eV": {"r²SCAN": -3.05, "RPBE": -2.91, "PBEsol": -2.76}, "initial-state_part_in_r²SCAN_eV": 0.18, "final-state_part_in_r²SCAN_eV": -3.23}], "in_r²SCAN": {"bader_charge_without_and_with_the_hole_e": [0.48, -0.19], "species'_gain_of_bader_electrons_with_the_hole": 1.07, "correction_for_the_hole's_images_already_included_eV": 0.0}}, {"line": "C 1s", "atom": "C4", "which_is": "C in CO, bonded to O, and to Ru of the surface", "atoms_like_it_with_itself": 1, "bond_lengths_ang": {"O": [1.15], "surface Ru": [1.89]}, "height_over_the_clean_face's_outermost_heavy_atom_ang": 0.7, "binding_energy_eV": {"r²SCAN": 285.6, "RPBE": 285.46, "PBEsol": 285.68}, "shifts": [{"from": "free Cr(CO)6's C bonded to O and Cr", "eV": {"r²SCAN": -2.75, "RPBE": -2.74, "PBEsol": -2.58}, "initial-state_part_in_r²SCAN_eV": -0.06, "final-state_part_in_r²SCAN_eV": -2.69}], "in_r²SCAN": {"bader_charge_without_and_with_the_hole_e": [0.92, 0.26], "species'_gain_of_bader_electrons_with_the_hole": 1.1, "correction_for_the_hole's_images_already_included_eV": 0.0}}, {"line": "O 1s", "atom": "O5", "which_is": "O in CO, bonded to C", "atoms_like_it_with_itself": 1, "bond_lengths_ang": {"C": [1.15]}, "height_over_the_clean_face's_outermost_heavy_atom_ang": 1.8, "binding_energy_eV": {"r²SCAN": 531.74, "RPBE": 531.7, "PBEsol": 531.79}, "shifts": [{"from": "free Cr(CO)6's O bonded to C", "eV": {"r²SCAN": -2.96, "RPBE": -2.96, "PBEsol": -2.8}, "initial-state_part_in_r²SCAN_eV": -0.46, "final-state_part_in_r²SCAN_eV": -2.5}], "in_r²SCAN": {"bader_charge_without_and_with_the_hole_e": [-1.13, -0.72], "species'_gain_of_bader_electrons_with_the_hole": 0.97, "correction_for_the_hole's_images_already_included_eV": -0.01}}, {"line": "C 1s", "atom": "C6", "which_is": "C in C5CrO5, bonded to O and Cr", "atoms_like_it_with_itself": 3, "bond_lengths_ang": {"O": [1.14], "Cr": [1.9]}, "height_over_the_clean_face's_outermost_heavy_atom_ang": 2.2, "binding_energy_eV": {"r²SCAN": 285.77, "RPBE": 285.62, "PBEsol": 285.84}, "shifts": [{"from": "free Cr(CO)6's C bonded to O and Cr", "eV": {"r²SCAN": -2.58, "RPBE": -2.58, "PBEsol": -2.42}, "initial-state_part_in_r²SCAN_eV": -0.08, "final-state_part_in_r²SCAN_eV": -2.5}], "in_r²SCAN": {"bader_charge_without_and_with_the_hole_e": [0.96, 0.35], "species'_gain_of_bader_electrons_with_the_hole": 0.93, "range_of_the_like_atoms'_initial-state_shifts_from_this_one_eV": [-0.13, 0.0], "correction_for_the_hole's_images_already_included_eV": -0.01}}, {"line": "O 1s", "atom": "O7", "which_is": "O in C5CrO5, bonded to C", "atoms_like_it_with_itself": 3, "bond_lengths_ang": {"C": [1.14]}, "height_over_the_clean_face's_outermost_heavy_atom_ang": 2.9, "binding_energy_eV": {"r²SCAN": 532.34, "RPBE": 532.3, "PBEsol": 532.37}, "shifts": [{"from": "free Cr(CO)6's O bonded to C", "eV": {"r²SCAN": -2.36, "RPBE": -2.36, "PBEsol": -2.23}, "initial-state_part_in_r²SCAN_eV": -0.11, "final-state_part_in_r²SCAN_eV": -2.25}], "in_r²SCAN": {"bader_charge_without_and_with_the_hole_e": [-1.12, -0.71], "species'_gain_of_bader_electrons_with_the_hole": 0.88, "range_of_the_like_atoms'_initial-state_shifts_from_this_one_eV": [-0.2, 0.0], "correction_for_the_hole's_images_already_included_eV": -0.03}}, {"line": "Ru 3d5/2", "atom": "Ru8", "which_is": "surface Ru bonded to O and 9 Ru, and to 2 C and Cr of the species", "atoms_like_it_with_itself": 1, "bond_lengths_ang": {"O": [2.05], "Ru": "2.63 to 2.83", "species C": [2.25, 2.25], "species Cr": [2.69]}, "height_over_the_clean_face's_outermost_heavy_atom_ang": -0.9, "binding_energy_eV": {"r²SCAN": 280.17, "RPBE": 280.17, "PBEsol": 280.17}, "shifts": [{"from": "the substrate's own line", "eV": {"r²SCAN": 0.17, "RPBE": 0.18, "PBEsol": 0.18}, "initial-state_part_in_r²SCAN_eV": 0.17, "final-state_part_in_r²SCAN_eV": 0.0}], "in_r²SCAN": {"bader_charge_without_and_with_the_hole_e": [0.34, 0.02], "correction_for_the_hole's_images_already_included_eV": 0.0}}, {"line": "Ru 3d5/2", "atom": "Ru9", "which_is": "surface Ru bonded to 9 Ru, and to O and C of the species", "atoms_like_it_with_itself": 2, "bond_lengths_ang": {"Ru": "2.55 to 2.74", "species O": [2.12], "species C": [2.28]}, "height_over_the_clean_face's_outermost_heavy_atom_ang": -1.2, "binding_energy_eV": {"r²SCAN": 279.82, "RPBE": 279.84, "PBEsol": 279.85}, "shifts": [{"from": "the substrate's own line", "eV": {"r²SCAN": -0.18, "RPBE": -0.16, "PBEsol": -0.15}, "initial-state_part_in_r²SCAN_eV": -0.16, "final-state_part_in_r²SCAN_eV": -0.02}], "in_r²SCAN": {"bader_charge_without_and_with_the_hole_e": [0.19, -0.12], "correction_for_the_hole's_images_already_included_eV": 0.0}}, {"line": "Ru 3d5/2", "atom": "Ru10", "which_is": "surface Ru bonded to O and 9 Ru, and to C and Cr of the species", "atoms_like_it_with_itself": 2, "bond_lengths_ang": {"O": [2.04], "Ru": "2.60 to 2.84", "species C": [2.32], "species Cr": [2.7]}, "height_over_the_clean_face's_outermost_heavy_atom_ang": -1.0, "binding_energy_eV": {"r²SCAN": 280.06, "RPBE": 280.07, "PBEsol": 280.08}, "shifts": [{"from": "the substrate's own line", "eV": {"r²SCAN": 0.07, "RPBE": 0.07, "PBEsol": 0.08}, "initial-state_part_in_r²SCAN_eV": 0.1, "final-state_part_in_r²SCAN_eV": -0.03}], "in_r²SCAN": {"bader_charge_without_and_with_the_hole_e": [0.22, -0.09], "correction_for_the_hole's_images_already_included_eV": 0.0}}, {"line": "Ru 3d5/2", "atom": "Ru11", "which_is": "surface Ru bonded to 9 Ru, and to C of the species", "atoms_like_it_with_itself": 1, "bond_lengths_ang": {"Ru": "2.65 to 2.71", "species C": [1.89]}, "height_over_the_clean_face's_outermost_heavy_atom_ang": -1.1, "binding_energy_eV": {"r²SCAN": 279.8, "RPBE": 279.82, "PBEsol": 279.8}, "shifts": [{"from": "the substrate's own line", "eV": {"r²SCAN": -0.19, "RPBE": -0.18, "PBEsol": -0.19}, "initial-state_part_in_r²SCAN_eV": -0.34, "final-state_part_in_r²SCAN_eV": 0.15}], "in_r²SCAN": {"bader_charge_without_and_with_the_hole_e": [0.1, -0.21], "correction_for_the_hole's_images_already_included_eV": 0.0}}], "agreement_of_the_functionals": {"shifts_whose_sign_they_agree_on": 10, "shifts_whose_sign_they_disagree_on": 0, "other_shifts_within_0.1_eV_of_zero_in_one_or_more": 1, "their_mean_span": "0.12 eV, or 7% of the shifts' mean size"}, "clean_face's_top_atoms'_binding_energies_in_r²SCAN_eV": ["O bonded to 3 Ru, 0.0 Å deep: 530.12", "Ru bonded to O and 9 Ru, 1.1 Å deep: 280.10", "Ru bonded to 9 Ru, 1.2 Å deep: 279.49", "Ru bonded to 12 Ru, 3.2 Å deep: 280.20"], "structure": {"about": "In Å, with z along the outward normal. The atoms with lines are numbered, and the rest of the species and the slab's nearest atoms follow.", "cell_ang": [[10.788, 0.0, 0.0], [-5.394, 9.343, 0.0], [0.0, 0.0, 21.0]], "atoms": ["Cr1 0.00 0.00 0.00", "O2 -2.61 -1.47 -0.34", "C3 -1.59 -0.85 -0.64", "C4 3.00 -1.73 -0.49", "O5 3.28 -1.89 0.62", "C6 0.27 -1.60 1.00", "O7 0.39 -2.52 1.65", "Ru8 -1.38 0.80 -2.16", "Ru9 -0.06 3.18 -2.46", "Ru10 1.24 0.78 -2.27", "Ru11 2.64 -1.52 -2.33", "C -1.12 0.65 1.32", "O -1.85 1.07 2.09", "C -0.06 1.80 -0.64", "O -0.04 2.99 -0.34", "C 1.52 0.57 1.00", "O 2.38 0.93 1.65", "O 2.75 1.67 -1.22", "O -2.93 1.69 -1.16", "Ru -2.78 -1.54 -2.46", "Ru -0.05 -1.47 -2.27", "Ru 1.31 3.94 -4.46", "Ru -1.44 3.95 -4.46", "Ru -0.05 1.55 -4.44", "Ru 4.01 -0.73 -4.46", "Ru 2.64 -3.11 -4.46", "Ru 1.24 -0.72 -4.45", "Ru -1.48 5.44 -2.37", "Ru 1.38 5.43 -2.39", "Ru 5.34 -1.43 -2.37", "Ru 4.07 0.78 -2.37", "Ru 1.36 -3.92 -2.37", "Ru 2.65 3.25 -2.39", "Ru -2.78 3.24 -2.38", "Ru -1.37 -0.73 -4.44", "Ru 2.64 1.58 -4.51", "O -0.07 -3.22 -1.22", "Ru -2.75 1.59 -4.49", "Ru -4.20 0.79 -2.38", "O -0.01 6.24 -1.26", "Ru 3.91 5.42 -2.39"]}, "run_times": ["the ground state of a slab in VASP, in PBEsol and then RPBE and then r²SCAN (81 atoms): 2,833 s on 16 vCPUs (Intel Xeon).", "a core hole of a slab in VASP, in PBEsol and then RPBE and then r²SCAN, 11 runs (81 atoms): 1,445 to 2,774 s each on 16 vCPUs (AMD EPYC, Intel Xeon)."]}